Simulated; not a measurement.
{"property": "capture of carriers at a defect's level", "host": "α-Al₂O₃", "formula": "Al2O3", "space_group": "R-3c", "defect": "a vacancy of Al next to an interstitial H", "symbol": "v_Al–H_i", "level": "(-1/-2)", "series": ["Capture at the levels of v_Al–H_i in α-Al₂O₃", "Capture at the (-1/-2) level of v_Al in α-Al₂O₃, alone and with a neighbouring defect", "Capture at the (-1/-2) level of H_i in α-Al₂O₃, alone and with a neighbouring defect"], "method": "Every value is calculated by DFT, and not measured, in our plane-wave PAW DFT code. Each is under its method's name: the screened hybrid HSE06; DD-r²SCAN, which is r²SCAN with a share of 1/ε∞ = 0.322 of unscreened exact exchange; the middle-range hybrid HISS; or plain r²SCAN, whose gap is too narrow. The cell has 190 sites, on r²SCAN's lattice, with one mean-value k-point and smooth cutoffs centred on 510 eV (HSE06 and HISS) and 540 eV (DD-r²SCAN and r²SCAN). Each charge's start came from a search of many sites, shapes and spins in r²SCAN and HSE06, on an earlier build. HSE06 relaxed those starts. To find two states that a downhill path joins, one charge's structure is then given the other charge and relaxed. Each method relaxed both states at those spins, and followed each along the line through the minima, with closed shells kept unpolarised. Lower electronic states were searched for at both minima's structures, and not at the other points. The points take a looser SCF tolerance than the default, which moved a test's energy by under 0.2 meV. Where the carrier leaves its orbital on the defect, the difference of the two curves is extended as a straight line. Levels have Kumagai and Oba's correction (Phys. Rev. B 89, 195205), and count from that method's own band edges. The ions beyond the cell are added, as a second vibration that a point charge displaces, to the relaxation energies, Huang–Rhys factors, light, barriers and cross-sections. Cross-sections follow Alkauskas, Yan and Van de Walle (Phys. Rev. B 90, 075202), on each method's anharmonic curves. All take HSE06's electron–phonon coupling with the bands within 26 meV of the edge, uncorrected for the cell's charge, and a point charge's Sommerfeld factor at HSE06's harmonic mean mass. That analysis is by our own code. There is no spin–orbit coupling, dispersion term, vibrational entropy or narrowing of the gap by vibrations.", "lab_check": {"result": "This kind missed most of the marks that were set before it was compared with measurements. Only its levels passed. The figures are HSE06's, mostly for Si, Ge and GaN, and no gate oxide or silicon nitride was checked.", "levels": "Passed in HSE06 and DD-r²SCAN, and missed in the other two. 55 of 57 were found, and missed by 0.13 eV on average (10% of the gap), and by up to 0.67. DD-r²SCAN's missed by 0.13, HISS's by 0.18 and r²SCAN's by 0.28. Differences within a host missed by 0.14 eV, which is 90% of their mean size, though those over 0.2 eV had the right sign in 93% of pairs. The only three in oxides (Ga₂O₃ and ZnO) were all about 0.4 eV too shallow (34 to 71% of their depth). HSE06's gaps of GaN and AlN are 8% too narrow, and the other hybrids' 5 to 16% too wide. Oxides' gaps may be further off.", "relaxation_energies": "Missed. 20 were too large by 0.17 eV on average (53% of the measured mean), as an offset and not a factor, and the other hybrids' were larger still. In GaN about 0.07 eV of that comes from how the measured ones are defined. Changes within a host were good to 28%, and those over 0.1 eV had the right sign in 96% of pairs. Ten phonon energies were 37% too low, largely as they leave out the ions beyond the cell.", "light": "Missed. All 16 energies were too low, by 0.45 eV on average (17%; DD-r²SCAN's missed by 12% and HISS's by 11%) and by up to 1.3 in ZnO, though changes over 0.2 eV within a host all had the right sign. Ten widths in GaN were within 11% on average, but their order was unreliable.", "cross_sections": "Missed badly. 30 of 44 got a value. The 16 that release under three times their relaxation energy were off by a median factor of 10, and by up to 10⁵. The other 14 were off by a median factor of about 6,000, and by up to 10¹⁰ or more, nearly all too low, as were all 7 at attractive centres.", "barriers": "Missed. The cross-sections' own had a value for only 11, which missed by 0.02 eV on average, or as much as their size. Of the 16 classical barriers on the curves, 8 were under 0.1 eV, and the rest were 0.12 to 2.3 eV. So a high barrier or a small cross-section here doesn't show that the real capture is slow."}, "known_error": "A random sample, of 69 levels of 25 defects, was repeated in HSE06 in a cell about twice as large, at one k-point. In gaps over 2 eV the levels moved by 0.3% of the gap on average, the relaxation energies by 1.5% of their mean and the barriers by 5% of theirs. In narrower gaps those were 1.3%, 7% and 27%, the last mostly in a few cases. Cross-sections typically moved under twofold, but at worst by over 10⁵ (in Ge). By the later, fuller set of those repeats, about one in nine distances between the minima, and one in seven Huang–Rhys factors, moved by 10% or more. Searching 26 crossings in all coordinates changed their barriers by about 20% of their mean, and lowered 5 by over 0.1 eV. In a small cell, VASP's HSE06 repeated 172 sums of the two relaxation energies to 0.3% of their mean in the wider gaps, and to 0.5% in the narrower. In one more it ended in another electronic state, and was 55% higher. A barrier that rests on an extended curve is rough. Searching 61 defects again, with three times the random moves, found a lower state at 7 of their 183 stable charges (4%).", "definitions": "Q is the mass-weighted distance along the straight line from the higher charge's minimum (x = 0) to the lower's (x = 1). A charge's relaxation energy is its energy at the other's structure above its own minimum. Its phonon energy is from the cell's curvature along Q about that minimum, and its Huang–Rhys factor counts the phonons in its relaxation. A barrier on the curves is the least classical energy at which the two states meet, with the carrier at its band's edge. Tunnelling or a crossing off the line can make a real activation energy far lower, and a repulsive centre's field adds to it. Marcus's is (released − λ)²/4λ, for the mean relaxation energy λ, where the two are within twofold. A capture is inverted if it releases more than the final charge's relaxation energy. Light's energies are vertical ones, between the level and that band's edge. They're given where they lie in the gap and both charges keep the carrier on the defect, and don't show that it glows. A width is at half height, for a Gaussian. It takes one vibration along the line for all those in the cell, and so is narrower than they would give wherever soft and stiff ones both take part. A cross-section is for direct capture by many phonons alone, into one final structure, and is the coefficient over √(3kT/m), with the density-of-states mass. It leaves out capture through excited or hydrogen-like states, other vibrations, Auger capture and light, so a real one can be far larger. The carrier is taken to be in its band, though many oxides trap holes by themselves. A host's atom between the sites, with an empty site beside it, has sometimes just swung aside by about 1 Å, with its bonds whole. A small v is a vacancy.", "notes_with_values_in_HSE06_unless_they_name_another_method": ["Some of these results are doubtful; see the notes after them."], "band_gap_eV": {"HSE06": 8.11, "DD-r²SCAN": 10.15, "HISS": 9.45, "r²SCAN": 7.15}, "level_above_valence_band_eV": {"HSE06": 1.76, "DD-r²SCAN": 2.84, "HISS": 2.3, "r²SCAN": 1.15}, "distance_between_the_minima_u½Å": {"HSE06": 1.49, "DD-r²SCAN": 1.56, "HISS": 1.57, "r²SCAN": 0.8}, "longest_move_of_an_atom_Å": {"HSE06": 0.18, "DD-r²SCAN": 0.18, "HISS": 0.18, "r²SCAN": 0.08}, "part_of_each_relaxation_energy_from_ions_beyond_the_cell_eV": 0.39, "states": [{"charge": -1, "net_spin_μB": 1, "structure_in_HSE06": "One H lies between the sites, with 1 O at 0.98 Å. A 6-fold site of Al is empty, 1.04 Å from the H.", "relaxation_energy_eV": {"HSE06": 1.06, "DD-r²SCAN": 1.55, "HISS": 1.53, "r²SCAN": 0.65}, "phonon_energy_meV": {"HSE06": 61, "DD-r²SCAN": 66, "HISS": 66, "r²SCAN": 60}, "Huang_Rhys_factor": {"HSE06": 14.0, "DD-r²SCAN": 21.0, "HISS": 21.0, "r²SCAN": 7.9}}, {"charge": -2, "net_spin_μB": 0, "structure_in_HSE06": "One H lies between the sites, with 1 O at 0.98 Å. A 6-fold site of Al is empty, 1.04 Å from the H.", "relaxation_energy_eV": {"HSE06": 1.57, "DD-r²SCAN": 1.72, "HISS": 1.72, "r²SCAN": 0.77}, "phonon_energy_meV": {"HSE06": 67, "DD-r²SCAN": 69, "HISS": 69, "r²SCAN": 70}, "Huang_Rhys_factor": {"HSE06": 21.0, "DD-r²SCAN": 23.0, "HISS": 23.0, "r²SCAN": 8.9}}], "electron_capture": {"reaction": "v_Al–H_i(-1) + e⁻ → v_Al–H_i(-2)", "centre": "repulsive", "energy_released_eV": {"HSE06": 6.35, "DD-r²SCAN": 7.31, "HISS": 7.15, "r²SCAN": 6.0}, "barrier_rests_on_an_extended_curve_in": "r²SCAN", "barrier_on_the_curves_eV": {"HSE06": "over 2.5", "DD-r²SCAN": "over 2.5", "HISS": "over 2.5", "r²SCAN": "over 2.5"}, "Marcus's_barrier_eV": {"HSE06": "over 2.5", "DD-r²SCAN": "over 2.5", "HISS": "over 2.5", "r²SCAN": "over 2.5"}, "emitted_light_eV": {"HSE06": 4.79, "DD-r²SCAN": 5.59, "HISS": 5.42, "r²SCAN": 5.23}, "its_width_at_0_K_eV": {"HSE06": 0.83, "DD-r²SCAN": 0.85, "HISS": 0.85, "r²SCAN": 0.63}, "absorbed_light_that_frees_the_carrier_eV": {"HSE06": 7.41, "DD-r²SCAN": 8.86, "HISS": 8.68, "r²SCAN": 6.65}, "doubts_on_the_cross_section": "In HSE06 the capture releases over three times its relaxation energy, where one vibration gives far too little, and other routes usually take over.", "direct_multiphonon_cross_section_at_300_K_cm²": {"HSE06": "under 1e-24", "DD-r²SCAN": "under 1e-24", "HISS": "under 1e-24", "r²SCAN": "under 1e-24"}, "in_HSE06": {"coupling_eV_per_u½Å": 0.021, "coupling_taken_at": "v_Al–H_i(-2)", "Sommerfeld_factor_at_300_K": 0.011}}, "hole_capture": {"reaction": "v_Al–H_i(-2) + h⁺ → v_Al–H_i(-1)", "centre": "attractive", "energy_released_eV": {"HSE06": 1.76, "DD-r²SCAN": 2.84, "HISS": 2.3, "r²SCAN": 1.15}, "barrier_rests_on_an_extended_curve_in": "HSE06, DD-r²SCAN, HISS and r²SCAN", "barrier_on_the_curves_eV": {"HSE06": "0.1 to 0.2, by where the extension begins", "DD-r²SCAN": "0.2 to 0.5, by where the extension begins", "HISS": "0.1 to 0.2, by where the extension begins"}, "Marcus's_barrier_eV": {"HSE06": 0.04, "DD-r²SCAN": 0.22, "HISS": 0.07, "r²SCAN": 0.07}, "emitted_light_eV": {"HSE06": 0.7, "DD-r²SCAN": 1.29, "HISS": 0.77, "r²SCAN": 0.5}, "its_width_at_0_K_eV": {"HSE06": 0.53}, "absorbed_light_that_frees_the_carrier_eV": {"HSE06": 3.33, "DD-r²SCAN": 4.56, "HISS": 4.02, "r²SCAN": 1.92}, "doubts_on_the_cross_section": "An attractive centre often captures much faster through its hydrogen-like states.", "direct_multiphonon_cross_section_at_300_K_cm²": {"r²SCAN": 1.2e-14}, "in_HSE06": {"coupling_eV_per_u½Å": 0.031, "coupling_taken_at": "v_Al–H_i(-1)", "Sommerfeld_factor_at_300_K": 31.0}}, "agreement_between_methods": {"the_level_lies": {"in the gap's lower half": "HSE06, DD-r²SCAN, HISS and r²SCAN"}, "the_electron's_capture_is": {"inverted": "HSE06, DD-r²SCAN, HISS and r²SCAN"}, "the_hole's_capture_is": {"inverted": "HSE06, DD-r²SCAN, HISS and r²SCAN"}, "range_of_λ_among_the_hybrids_as_percent_of_its_mean": 21}, "atoms_in_HSE06": {"orbital_that_takes_the_carrier": "By Löwdin's projections at x = 0.5 and one k-point, which can make like atoms differ, it has 62% on O3 (mostly p), 12% on O7 (mostly p) and 6% on O2 (mostly p), and 4% on the half of the atoms that is furthest from the defect.", "bonds_and_near_distances_that_change_most_Å_from_-1_to_-2": ["O8–Al2 1.868 → 1.995", "O1–O3 3.116 → 2.995", "Al3–O9 1.895 → 2.008", "Al3–O3 1.868 → 1.765", "Al2–O3 1.943 → 1.841", "O7–Al5 1.901 → 1.812", "Al4–O3 1.931 → 1.850", "O2–O3 3.143 → 3.071", "O5–O3 4.122 → 4.052"], "shortest_distances_between_a_vacancy's_neighbours_Å": ["O–O 2.67 → 2.67 (2.53 in the perfect crystal)", "O–O 2.68 → 2.67 (2.53 in the perfect crystal)", "O–O 2.67 → 2.69 (2.53 in the perfect crystal)", "O–O 2.76 → 2.78 (2.62 in the perfect crystal)", "O–O 2.78 → 2.80 (2.62 in the perfect crystal)", "O–O 2.83 → 2.83 (2.62 in the perfect crystal)"], "columns": "atom | place at x = 0, in Å from the defect's middle | move to x = 1, in Å | moments at x = 0 and 1, in μB | Bader charges likewise", "nearest_atoms": ["H1 | -0.12 -0.36 0.36 | -0.12 0.12 0.06 | 0.00 0.00 | 0.65 0.66", "O1 | -0.78 -1.06 0.50 | -0.01 0.03 0.01 | 0.00 0.00 | -1.54 -1.55", "O2 | 1.83 0.21 0.54 | 0.04 -0.01 0.00 | 0.01 0.00 | -1.68 -1.70", "O3 | -0.71 2.05 0.51 | 0.06 -0.10 0.03 | 0.71 0.00 | -1.07 -1.70", "O4 | -1.43 0.37 -1.77 | -0.01 -0.01 -0.03 | 0.01 0.00 | -1.70 -1.71", "O5 | 0.88 -0.98 -1.79 | 0.00 -0.01 -0.01 | 0.00 0.00 | -1.71 -1.71", "O6 | 0.89 1.70 -1.80 | 0.00 -0.01 -0.01 | 0.01 0.00 | -1.70 -1.71", "Al1 | 0.16 -2.44 1.36 | 0.00 0.02 -0.01 | 0.00 0.00 | 2.59 2.59", "Al2 | 0.17 3.03 -0.92 | -0.06 -0.11 0.10 | 0.01 0.00 | 2.59 2.59", "Al3 | -2.34 1.74 1.37 | 0.11 0.01 -0.07 | 0.01 0.00 | 2.59 2.58", "Al4 | 0.14 3.14 1.86 | -0.06 -0.03 -0.07 | 0.01 0.00 | 2.58 2.58", "O7 | -0.63 4.34 0.49 | 0.01 0.09 0.01 | 0.14 0.00 | -1.62 -1.72", "O8 | 1.05 4.49 -1.68 | 0.00 -0.02 0.01 | 0.00 0.00 | -1.73 -1.72", "O9 | -3.73 1.74 2.66 | 0.01 -0.01 -0.01 | 0.00 0.00 | -1.73 -1.73", "Al5 | 0.12 5.87 1.34 | -0.01 0.00 -0.01 | 0.01 0.00 | 2.58 2.58"]}, "curves_in_HSE06": {"columns": "x | Q in u½Å | the cell's energy in eV above its own minimum, of v_Al–H_i(-1) | of v_Al–H_i(-2). Brackets mark a point that the curve leaves out, as one charge's electrons are changing their state there or before it, and a dash one that wasn't obtained.", "points": ["-1.53 | -2.28 | 2.609 | 7.386", "-1.13 | -1.69 | 1.407 | 5.263", "-0.75 | -1.12 | 0.608 | 3.562", "-0.38 | -0.57 | 0.154 | 2.230", "0.00 | 0.00 | 0.000 | 1.172", "0.25 | 0.37 | 0.061 | 0.663", "0.50 | 0.75 | 0.228 | 0.296", "0.75 | 1.12 | 0.451 | 0.075", "1.00 | 1.49 | 0.663 | 0.000", "1.34 | 2.00 | (0.929) | 0.143", "1.70 | 2.54 | – | 0.605", "2.06 | 3.08 | – | 1.406", "2.43 | 3.63 | – | 2.608"]}, "host_crystal": {"primitive_cell_Å": ["-4.7596 0.0000 0.0000", "2.3798 -4.1219 0.0000", "-2.3798 1.3740 4.3321"], "supercell_matrix": [[-2, -3, -1], [0, 2, -1], [3, 0, -1]], "nearest_image_Å": 12.7, "means_over_directions_in_r²SCAN": {"optical_permittivity": 3.1, "static_permittivity": 10.1, "mean_longitudinal_optical_phonon_meV": 108}, "masses_of_one_band_and_valley_in_HSE06": {"electron": {"density_of_states": 0.38, "harmonic_mean": 0.38}, "hole": {"density_of_states": 2.1, "harmonic_mean": 0.9}}}, "notes_on_the_results": {"notes_with_values_in_HSE06_unless_they_name_another_method": ["In DD-r²SCAN and HISS the range of the hole's barrier includes an extension from a point at which two orbitals seem to mix, which tends to be too high.", "In DD-r²SCAN and HISS the carrier changes its orbital on the defect between the minima. The curves keep to one orbital, so barriers beyond that change are less sure."]}, "run_times": ["HSE06 relaxation and search for lower electronic states in our DFT code, 3 runs (190 atoms): 18 to 22 s each on one H100.", "HSE06 in our DFT code: both charges' relaxations, the points of both curves, and the searches for lower electronic states (190 atoms): 156 s on one H100.", "HSE06 relaxation of the perfect supercell, and band edges in the primitive cell, in our DFT code (190 atoms): 22 s on one H200.", "HSE06 electron–phonon couplings with the band edges in our DFT code (190 atoms): 116 s on one H100.", "DD-r²SCAN in our DFT code: both charges' relaxations, the points of both curves, and the searches for lower electronic states (190 atoms): 211 s on one H100.", "DD-r²SCAN relaxation of the perfect supercell, and band edges in the primitive cell, in our DFT code (190 atoms): 14 s on one H200.", "HISS in our DFT code: both charges' relaxations, the points of both curves, and the searches for lower electronic states (190 atoms): 196 s on one H100.", "HISS relaxation of the perfect supercell, and band edges in the primitive cell, in our DFT code (190 atoms): 28 s on one H200.", "r²SCAN in our DFT code: both charges' relaxations, the points of both curves, and the searches for lower electronic states (190 atoms): 1,274 s on 32 vCPUs (Intel Xeon Platinum 8259CL).", "r²SCAN relaxation of the perfect supercell, and band edges in the primitive cell, in our DFT code (190 atoms): 12 s on 32 vCPUs (AMD EPYC)."]}